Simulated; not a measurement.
{"formula": "Ta2Cr3Co", "space_group": "R-3m", "property": "plasma frequency and Fermi velocity", "method": {"name": "r²SCAN", "program": "The DFT code and BoltzTraP2 26.3.1", "known_error": "In our tests on 28 metals, its plasma frequencies missed the measured ones by 13% in the median and were mostly too high, most of all in the magnets Fe and FeSn, at 1.7 and 2.6 times the measured."}, "notes": ["BoltzTraP2 interpolated the bands from 288 irreducible k-points. The sums over the Fermi surface are at 300 K, without spin–orbit coupling. The plasma frequency is Drude's, unscreened. All electrons are taken to have one mean free path λ, which isn't calculated. Correlations that make electrons heavier are left out.", "These are the figures of the magnetic order that is given, and can change much with that order.", "The remaining notes are on the crystal's structure and ground state.", "r²SCAN puts the magnetic metals Cr, Fe and Co too low in energy beside many of their compounds, so one that has been made can seem unstable, most of all where that element is among its competing phases.", "r²SCAN can give a metal moments that are too large, or that the real one lacks, and can choose the wrong order."], "values": {"plasma_frequency_eV": 3.98, "rms_fermi_velocity_1e5_m_per_s": 3.4, "resistivity_times_mean_free_path_1e-16_ohm_m2": 11.1, "lowest_plasma_frequency_eV": 3.89, "highest_plasma_frequency_eV": 4.02, "resistivity_times_mean_free_path_along_best_axis_1e-16_ohm_m2": 11.0, "resistivity_times_mean_free_path_along_worst_axis_1e-16_ohm_m2": 11.2, "spin_polarisation_of_current_percent": 4}, "structure": {"cell": {"a": 4.808, "c": 12.128}, "sites": [["Ta", "6c", 0, 0, 0.3762], ["Cr", "9d", 0.5, 0, 0.5], ["Co", "3a", 0, 0, 0]], "relaxed_in": "r²SCAN", "starting_structure": "a calculated one from the Alexandria database"}, "ground_state": {"method": "r²SCAN", "program": "dft", "energy_above_hull_meV_per_atom": 112, "magnetic_order": "ferromagnetic"}, "notes_on_the_results": {"notes": ["The plasma frequency is 4.02 eV in the ab plane and 3.89 along c, with a root mean square of 3.98.", "The resistivity times λ is 11.0 × 10⁻¹⁶ Ω m² in the ab plane and 11.2 along c, with a harmonic mean of 11.1.", "The mean plasma frequency is 2.88 eV for the majority spin and 2.75 eV for the minority spin, which add in squares. In these sums the two spins have 0.32 and 0.39 states per eV and atom, with root-mean-square velocities of 3.66 and 3.17 × 10⁵ m/s. With one relaxation time, the current's spin polarisation is 4%, in favour of the majority spin."]}, "run_times": {"this_property": ["r²SCAN single point with band energies, 3 runs (6 atoms, 10×10×10 k-mesh, spin-polarised): from 12 s (bands at 111 k-points) to 15 s (bands at 320 k-points) on 16 vCPUs (AMD EPYC), summing to 39 s.", "BoltzTraP2, band interpolation and Boltzmann transport, 2 runs (6 atoms, 11 bands): 6 s (111 irreducible k-points) and 8 s (288 irreducible k-points) on 4 vCPUs (AMD EPYC).", "Together these used 11 vCPU-minutes."]}}